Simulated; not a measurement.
{"formula": "Mg4Te3Se", "space_group": "R3m", "property": "Seebeck coefficient against doping and temperature", "of": {"carriers": "holes"}, "method": {"name": "Boltzmann equation at a constant relaxation time, on HSE06's bands with spin–orbit coupling, as our own script fitted them to its levels and r²SCAN's", "program": "The DFT code and BoltzTraP2 26.3.1", "known_error": "In our only tests with gaps over 1 eV in r²SCAN, on three oxides and TiCoSb, whose gaps reach 2.2 eV, it fell short of all 14 measured coefficients, typically by a third. Our checks add no k-points between the lines that a note describes, so a value can occasionally be off by several times what they show, above all where many bands cross near an edge, as in a supercell."}, "notes": ["Each mass is that of one parabolic band with as many holes and the same conductivity or Seebeck coefficient.", "While one sign of carrier conducts, the coefficient depends on how the relaxation time changes with energy, and not on its length. The second set of values has scattering in proportion to the density of states, which in doped crystals missed measurements by more, nearly always falling short, and sometimes had the wrong sign.", "Doping only moves the Fermi level in the static crystal's bands, which is crude at 10²¹ per cm³. Phonon drag and polarons are left out, and whether the crystal can be so doped or so heated isn't calculated.", "The remaining notes are on the crystal's structure and ground state.", "The gap in r²SCAN+rVV10 is typically 20 to 30% too narrow, by our tests.", "With spin–orbit coupling a gap in r²SCAN+rVV10 is usually too narrow, so it needn't be nearer the real one than the gap without."], "caution": "Some of these results are doubtful; see the notes after them.", "values": {"net_doping_per_cm3": [1e+18, 1e+19, 1e+20, 1e+21], "seebeck_coefficient_microvolt_per_K": {"300 K": [449, 252, 80, 47], "600 K": [543, 346, 171, 88], "900 K": [625, 428, 245, 123]}, "seebeck_coefficient_with_scattering_by_density_of_states_microvolt_per_K": {"300 K": [418, 223, 40, 16], "600 K": [486, 288, 98, 27], "900 K": [540, 342, 151, 41]}, "seebeck_coefficient_by_axis_microvolt_per_K": {"a": {"300 K": [449, 252, 79, 45], "600 K": [541, 344, 168, 85], "900 K": [620, 424, 240, 119]}, "c": {"300 K": [null, null, null, 73], "600 K": [732, 539, 359, 126], "900 K": [788, 589, 387, 166]}}, "conductivity_over_relaxation_time_1e18_per_ohm_m_s": {"300 K": [0.044, 0.43, 3.3, 19], "600 K": [0.033, 0.32, 2.8, 19], "900 K": [0.026, 0.26, 2.4, 18]}, "conductivity_over_relaxation_time_by_axis_1e18_per_ohm_m_s": {"a": {"300 K": [0.066, 0.64, 4.9, 27], "600 K": [0.049, 0.48, 4.1, 27], "900 K": [0.038, 0.38, 3.5, 26]}, "c": {"300 K": [null, null, null, 4.0], "600 K": [0.0011, 0.011, 0.14, 3.9], "900 K": [0.002, 0.02, 0.23, 3.8]}}, "fermi_level_below_the_valence_band_top_eV": {"300 K": [-0.08, -0.01, 0.08, 0.31], "600 K": [-0.21, -0.09, 0.05, 0.29], "900 K": [-0.38, -0.2, 0.0, 0.27]}, "conductivity_mass_in_electron_masses": {"300 K": [0.64, 0.66, 0.85, 1.5], "600 K": [0.86, 0.87, 1.0, 1.5], "900 K": [1.1, 1.1, 1.2, 1.5]}, "seebeck_mass_in_electron_masses": {"300 K": [0.71, 0.69, 0.6, 1.6], "600 K": [0.73, 0.74, 0.8, 1.6], "900 K": [0.92, 0.93, 1.0, 1.5]}, "highest_power_factor_over_relaxation_time_1e10_W_per_m_K2_s": {"300 K": 4.3, "600 K": 15, "900 K": 28}, "doping_at_that_power_factor_per_cm3": {"300 K": 1e+21, "600 K": 1e+21, "900 K": 1e+21}, "seebeck_coefficient_at_that_power_factor_microvolt_per_K": {"300 K": 47, "600 K": 88, "900 K": 123}, "with_a_coefficient_of_at_least_100_microvolt_per_K": {"highest_power_factor_over_relaxation_time_1e10_W_per_m_K2_s": {"300 K": 3.2, "600 K": 14}, "doping_at_that_power_factor_per_cm3": {"300 K": 3e+19, "600 K": 7e+20}, "seebeck_coefficient_at_that_power_factor_microvolt_per_K": {"300 K": 173, "600 K": 100}}, "gap_of_these_bands_eV": 2.55}, "structure": {"cell": {"a": 4.46, "c": 43.801}, "sites": [["Mg", "3a", 0, 0, 0], ["Mg", "3a", 0, 0, 0.247], ["Mg", "3a", 0, 0, 0.4941], ["Mg", "3a", 0, 0, 0.741], ["Te", "3a", 0, 0, 0.1835], ["Te", "3a", 0, 0, 0.4305], ["Te", "3a", 0, 0, 0.9364], ["Se", "3a", 0, 0, 0.6824]], "relaxed_in": "r²SCAN+rVV10", "starting_structure": "a calculated one from the Alexandria database"}, "ground_state": {"method": "r²SCAN+rVV10", "program": "dft", "energy_above_hull_meV_per_atom": 26, "magnetic_order": "none"}, "notes_on_the_results": {"notes": ["The bands are r²SCAN's, corrected by a fit to HSE06's own levels at 38 k-points. Near the edges the fit misses a point that is left out of it by about 1 meV, on average.", "The bands have a gap of 2.55 eV, against a gap of 2.36 eV in r²SCAN with spin–orbit coupling.", "The sums count the calculated bands' states within 1.2 eV of the band edges, with BoltzTraP2's limit on the Fermi function's argument (fd._FD_XMAX) set to 60. For the second set, our script finds the mean squared velocity at each energy in bins of 0.005 meV, on up to eight randomly shifted k-meshes.", "BoltzTraP2 interpolated the bands from 405 k-points that symmetry leaves distinct, and misses further points near the edges by about 1 meV. The crystal's lattice planes lie up to 14.6 Å apart, so each k-point near a band edge was put on a line of 16 across the zone, at right angles to those planes. As a check, the sums were repeated with lines of half as many, and with a Fourier series that is smoother from one line to the next, each time with other random shifts. That changes the given tables of Seebeck coefficients and conductivities by 1% or less, with a coefficient's size taken as at least 86 μV/K and at most 500. The values along an axis are null wherever it conducts under 2% as well as the best, since the fit's errors of a few meV can exceed the bands' own dispersion along it.", "The values without an axis are for grains of all orientations side by side. It can conduct under 5% as well along c as it does at best, so the coefficient there is of little use.", "The highest power factor is sought among the dopings of 10¹⁷ to 10²¹ per cm³ that give the coefficient the carriers' own sign, and leave the Fermi level within 0.5 eV of the gap. At 300, 600 and 900 K it is still rising at one of those limits. At 300 and 600 K its coefficient is under 100 μV/K in size, so the carriers' own conduction of heat would leave a poor thermoelectric.", "The remaining notes are on the crystal's structure and ground state.", "Another structure of this formula, one from the Materials Project in space group P-4m2, lies 7 meV per atom below the crystal."]}, "run_times": {"this_property": ["r²SCAN single point, 2 runs (8 atoms): 7 s (49 k-points) and 14 s (169 k-points) on 4 vCPUs (AMD EPYC).", "r²SCAN single point with band energies, 2 runs (8 atoms, 49 k-points): 9 s (bands at 8 k-points) and 15 s (bands at 41 k-points) on 4 vCPUs (AMD EPYC).", "r²SCAN+SOC single point with band energies, 3 runs (8 atoms, 49 k-points): from 12 s (bands at 21 k-points) to 18 s (bands at 40 k-points) on 16 vCPUs (AMD EPYC), summing to 42 s.", "r²SCAN+SOC single point with band energies (8 atoms, 49 k-points, bands at 4 k-points): 22 s on 4 vCPUs (AMD EPYC).", "Gaussian-process model of a hybrid's correction to the bands, 3 runs: 1 to 2 s each on 4 vCPUs (AMD EPYC), summing to 5 s.", "HSE06+SOC single point with band energies, 2 runs (8 atoms, 16 k-points, light settings): 3.2 min (bands at 15 k-points) and 5.2 min (bands at 19 k-points) on 16 vCPUs (AMD EPYC).", "r²SCAN+SOC single point with band energies, 3 runs (8 atoms, 49 k-points, bands at 117 k-points): 78 s to 2.1 min each on 16 vCPUs (Intel Xeon), summing to 5.2 min.", "BoltzTraP2, band interpolation and Boltzmann transport, 3 runs (8 atoms, 18 bands): from 14 s (209 irreducible k-points) to 26 s (405 irreducible k-points) on 4 vCPUs (AMD EPYC), summing to 65 s.", "Together these used 4.0 vCPU-hours."]}}